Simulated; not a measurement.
{"formula": "Y3GaO", "space_group": "Cmcm", "property": "electron–phonon coupling and superconductivity", "method": {"name": "An attempt at harmonic phonons and their coupling to the electrons by linear response in r²SCAN, without spin–orbit coupling, and then at the isotropic Eliashberg equations, with an assumed μ* of 0.13, the conventional value (arXiv:cond-mat/9604124), which we take at the phonons' root mean square energy", "program": "dft", "known_error": "In our tests on 39 superconductors it gave 0.3 to 5.5 times the measured transition temperature, and typically 1.3 times, on 20 its λ was typically 1.5 times the value inferred from experiment, and a few metals that hardly superconduct, or don't, got transitions of up to 12 K."}, "notes": ["With an eighth of the points on the mesh for the Fermi surface, λ comes out within 1%, and the transition within 0.1 K. The full mesh's density of states is within 3% of the converged one. The phonons' own mesh wasn't refined. At q = (0, 0, 0.5), q = (0, 1, 0), q = (0.5, 0.5, 0) and q = (0.5, 0.5, 0.5) in the reciprocal axes of the cell that is given, where a distortion would double the primitive cell, the phonons are merely interpolated, so an instability there could be missed."], "caution": "Some of these results are doubtful; see the notes after them.", "values": {"electron_phonon_coupling_lambda": null, "superconducting_temperature_K": null}, "structure": {"cell": {"a": 3.669, "b": 12.217, "c": 9.404}, "sites": [["Y", "4c", 0, 0.0533, 0.25], ["Y", "8f", 0, 0.3714, 0.0498], ["Ga", "4c", 0, 0.7472, 0.25], ["O", "4a", 0, 0, 0]], "relaxed_in": "r²SCAN", "starting_structure": "a calculated one from the Alexandria database"}, "ground_state": {"method": "r²SCAN", "program": "dft", "energy_above_hull_meV_per_atom": 36, "magnetic_order": "antiferromagnetic"}, "notes_on_the_results": {"notes": ["No value is given. The ground state has moments, which a run in PBEsol didn't keep, and this calculation is of the crystal without them.", "The run's numbers follow all the same. They may be far off.", "The DFT code relaxed the crystal again in r²SCAN, where its volume is 0.3% larger. Linear response gave its harmonic phonons and their coupling to the electrons, on a mesh that stands for a supercell 11 Å wide. The electrons' smearing of 0.4 eV, with which the phonons were calculated, can hide a weak charge-density wave. For the sums over the Fermi surface, the phonons and their coupling were interpolated onto a much denser mesh.", "Coupling: λ = 0.52, with 0.69 states per eV per atom at r²SCAN's Fermi level. The phonons that couple have a logarithmic mean of 13.9 meV and a root mean square of 17.2 meV, so λ⟨ω²⟩ = 155 meV². That product goes inversely as the mass of the atoms that move, so it weighs light atoms most, and compares the strength of scattering only between crystals of like masses. The highest phonon is 42.5 meV.", "Phonons under 13.4 meV give half of λ. By wavevector, the 43% of the zone that couples most strongly gives half. The three lowest of the 30 branches give 27%. By the atoms that move, Y gives 0.35, Ga gives 0.14 and O gives 0.04.", "Transition: the isotropic Eliashberg equations give 1.3 K with an assumed repulsion of μ* = 0.13 at the phonons' root mean square energy, 2.1 K with 0.10 and 0.71 K with 0.16. McMillan's formula gives 1.5 K, and Allen and Dynes's 1.5 K.", "The anisotropic equations, which let the gap vary over the Fermi surface as it can in a clean crystal, and follow the density of states away from the Fermi level, give 1.5 K. At a quarter of that temperature, the middle 90% of the states at the Fermi level have gaps of 0.18 to 0.26 meV, a spread of 40% of their mean.", "The coupling makes the electrons 1 + λ = 1.52 times as heavy, and with that their heat capacity over the temperature is γ = 12.47 mJ/(mol K²) per formula unit. The bands alone give a plasma energy of E = 3.0 eV and a Fermi speed of v = 0.32 × 10⁶ m/s, in the mean over directions. Without defects, the London penetration depth is then ħc√(1 + λ)/E = 81 nm. Mitrović's fit gives a superconducting gap of Δ = 0.198 meV for the isotropic transition, and so a coherence length of ħv/(πΔ(1 + λ)) = 225 nm.", "The remaining notes are on the crystal's structure and ground state.", "Only some starts reach its moments, and DFT often gives such a metal moments that the real one lacks, so this one's may not be real."]}, "run_times": {"this_property": ["r²SCAN single point, 2 runs (10 atoms): 11 s (40 k-points) and 38 s (432 k-points) on 4 vCPUs (Intel Xeon).", "r²SCAN relaxation, 2 runs (10 atoms): 17 s (180 k-points, 6 steps) and 20 s (432 k-points, 4 steps) on 16 vCPUs (Intel Xeon).", "r²SCAN DFPT electron–phonon coupling with its ground state, Boltzmann resistivity and Eliashberg equations (10 atoms, 162 k-points, 6-point q-mesh, 3,072-point fine k- and q-mesh): 22 min on 60 vCPUs (AMD EPYC).", "Together these used 22 vCPU-hours."]}}